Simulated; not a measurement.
{"formula": "Y6Sc2Mg", "space_group": "P4_2/mnm", "property": "Bader charges", "method": {"name": "r²SCAN, with Bader's analysis of the density", "program": "our DFT code", "known_error": "In our tests on over 100 crystals, our DFT code's and VASP's mean charges of an element differed by 0.01 e in the median, and by about 0.3 e at most, in perchlorates, where our DFT code's match a calculation with all the electrons."}, "notes": ["Sites are numbered by element in the order of the structure's list, and are given only where an element's atoms differ by 0.05 e or more.", "A Bader charge is not an oxidation state: in a salt it's usually smaller, and in an alloy it also counts how the atoms share the space.", "Our own script averages the atoms' charges, and gives any maximum of the density on a bond between two like atoms of a non-metal or metalloid to those atoms.", "Electrons between the atoms, as in an electride, count as an atom's unless the density has a maximum there.", "The remaining notes are on the crystal's structure and ground state.", "r²SCAN can give a metal moments that are too large, or that the real one lacks, and can choose the wrong order."], "caution": "The crystal's structure or ground state is in some doubt; see the notes after the results.", "values": {"mean_charges_e": {"Y": 0.54, "Sc": -1.03, "Mg": -1.15}, "charges_of_unlike_sites_e": {"Y1": 0.6, "Y2": 0.51}, "mean_basin_volumes_Å3": {"Y": 27.6, "Sc": 37.4, "Mg": 33.2}, "electrons_outside_the_atoms_per_formula_unit": 0.04}, "structure": {"cell": {"a": 10.144, "c": 5.325}, "sites": [["Y", "4f", 0.37, 0.37, 0], ["Y", "8i", 0.0319, 0.3248, 0], ["Sc", "4g", 0.2931, 0.7069, 0], ["Mg", "2a", 0, 0, 0]], "relaxed_in": "r²SCAN", "starting_structure": "a calculated one from the Alexandria database"}, "ground_state": {"method": "r²SCAN", "program": "our DFT code", "energy_above_hull_meV_per_atom": 74, "magnetic_order": "ferrimagnetic", "kind_of_order_is_decided_in_this_method": false}, "notes_on_the_results": {"notes": ["The density has maxima away from the nuclei, whose 0.04 electrons per formula unit belong to no atom.", "The remaining notes are on the crystal's structure and ground state.", "The magnetic order is undecided, since the runs disagree on how the lowest states rank.", "In its magnetic order, a distortion strains the crystal by up to 1.9% and shifts atoms by up to 0.02 Å, which is averaged out in the structure that is given."]}, "run_times": {"this_property": ["Our DFT code, r²SCAN single point with Bader charges, 2 runs (18 atoms, 160 k-points, spin-polarised): 83 s to 3.2 min each on 16 vCPUs."]}}